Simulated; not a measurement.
{"formula": "Cu8Au2Ge", "space_group": "C2/m", "property": "electric field gradients and quadrupole couplings", "method": {"name": "r²SCAN", "program": "dft", "known_error": "These runs use's own PAW data, which differ from the ground state's."}, "notes": ["The gradients are for atoms at rest. Vzz is the tensor's principal value of largest size. A coupling is the size of eQVzz/h, for the isotope's tabulated quadrupole moment Q (Stone, IAEA, INDC(NDS)-0833, 2021). A site's number counts its element's sites in the structure's order.", "Spin–orbit coupling is left out, which can move the gradients at and beside Au. In our tests it moved some heavy elements' by next to nothing, and Bi's in Bi₂Se₃ by over half."], "caution": "Some of these results are doubtful; see the notes after them.", "structure": {"cell": {"a": 12.915, "b": 5.24, "c": 4.531, "beta": 102.02}, "sites": [["Cu", "4g", 0, 0.2402, 0], ["Cu", "4i", 0.1664, 0, 0.2738], ["Cu", "8j", 0.1625, 0.2467, 0.7782], ["Au", "4i", 0.3381, 0, 0.7194], ["Ge", "2c", 0, 0, 0.5]], "relaxed_in": "r²SCAN", "starting_structure": "a calculated one from the Alexandria database"}, "values": {"sites": {"Cu1": {"Vzz_1e21_V_per_m2": -2.92, "asymmetry": 0.97, "isotope": "63Cu", "quadrupole_coupling_size_MHz": 15.6, "highest_NQR_line_MHz": 8.91}, "Cu2": {"Vzz_1e21_V_per_m2": 2.33, "asymmetry": 0.24, "isotope": "63Cu", "quadrupole_coupling_size_MHz": 12.4, "highest_NQR_line_MHz": 6.26}, "Cu3": {"Vzz_1e21_V_per_m2": -1.96, "asymmetry": 0.75, "isotope": "63Cu", "quadrupole_coupling_size_MHz": 10.4, "highest_NQR_line_MHz": 5.68}, "Au": {"Vzz_1e21_V_per_m2": 13.4, "asymmetry": 0.16, "Vzz_axis": "at 60° to its shortest bond (to Cu)", "isotope": "197Au", "quadrupole_coupling_size_MHz": 177, "highest_NQR_line_MHz": 88.8}, "Ge": {"Vzz_1e21_V_per_m2": 5.31, "asymmetry": 0.39, "isotope": "73Ge", "quadrupole_coupling_size_MHz": 25.2, "highest_NQR_line_MHz": 4.14}}}, "ground_state": {"method": "r²SCAN", "program": "dft", "energy_above_hull_meV_per_atom": 75, "magnetic_order": "none"}, "notes_on_the_results": {"notes": ["By Löwdin's projections in the DFT code, Au's d orbitals hold 9.75 electrons, and dxy + dx²−y² − (dxz + dyz)/2 − dz² is −0.03, with z along the axis of Vzz. These counts move charge from anions to cations, so they compare only between sites with like neighbours, and to about 0.03 electron. A positive imbalance makes Vzz more positive, but uneven p orbitals, which aren't counted, often outweigh it.", "The gradient at Au is less sure than the known error says. Those of linear gold(I) were 11 to 38% too small, and those of square-planar gold(III) up to 1.9 mm/s off, most of all where the measured one is near zero.", "At Cu1, Cu2, Cu3 and Ge, a coarser mesh of k-points may change the gradient by up to a quarter, or by 0.04 × 10²¹ V/m² where it is small.", "Where the asymmetry is near 1, Vzz's sign and axis say little."]}, "run_times": {"this_property": ["r²SCAN single point with electric field gradients (11 atoms, 1,344 k-points): 64 s on 16 vCPUs (Intel Xeon).", "r²SCAN single point with electric field gradients on a coarser k-mesh as a check (11 atoms, 600 k-points): 1.8 min on 4 vCPUs (Intel Xeon).", "r²SCAN single point (11 atoms, 600 k-points): 33 s on 16 vCPUs (Intel Xeon).", "Together these used 33 vCPU-minutes."]}}